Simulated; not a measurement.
{"formula": "Nb5W3", "space_group": "P4/mmm", "property": "optical response and colour of a metal", "method": {"name": "r²SCAN", "program": "dft", "known_error": "In our tests on 21 metals, its reflectance near 633 nm missed the measured one by 4 percentage points in the median, but by 19 to 28 in copper, TiN and AuAl₂, and in an earlier test by 38 in VN."}, "notes": ["The spectrum is that of independent particles, without local fields or spin–orbit coupling. The free electrons' damping isn't calculated, but taken as 0.1 eV. The transitions between bands are smeared by 0.1 eV, and their lifetimes, which would smooth peaks and dips, are left out.", "A reflectance is a flat surface's at normal incidence, and the colour is that of its mirror reflection in daylight. They and ε are means over polarisations. The film is free-standing and has that mean ε, and the sunlight is AM1.5G. The sphere is far smaller than the wavelength, and a value for a range is a mean over photon energy.", "The lowest plasmon is taken as the first energy at which ε₁ rises through zero with an ε₂ under 2, or under 5 if that zero is sharp. The strongest peak of energy loss can lie far higher. Over 8 eV ε₁ often grazes zero, so the plasmon can be many eV wide, and another zero could have counted. Its energy hasn't been tested against measurement."], "structure": {"cell": {"a": 3.238, "c": 13.052}, "sites": [["Nb", "1a", 0, 0, 0], ["Nb", "2g", 0, 0, 0.2449], ["Nb", "2h", 0.5, 0.5, 0.3781], ["W", "1b", 0, 0, 0.5], ["W", "2h", 0.5, 0.5, 0.1249]], "relaxed_in": "r²SCAN", "starting_structure": "a calculated one from the Alexandria database"}, "values": {"unscreened_plasma_energy_of_free_electrons_eV": 7.19, "least_unscreened_plasma_energy_over_polarisations_eV": 6.0, "polarisation_of_plasmon_and_onset": "across c", "lowest_plasmon_eV": 14.17, "interband_onset_eV": null, "reflectance_percent": {"450 nm": 56, "550 nm": 57, "633 nm": 59, "650 nm": 59}, "permittivity_at_633_nm": {"ε1": -2.2, "ε2": 25}, "interband_ε2": {"0.5 eV": 81, "0.75 eV": 48, "1 eV": 23, "1.25 eV": 24, "1.5 eV": 23, "2 eV": 24, "3 eV": 20, "5 eV": 26}, "plasmonic_quality_−ε1/ε2_at_633_nm": 0.09, "colour_CIELAB": {"L*": 80, "a*": 1, "b*": 1, "C*": 2}, "sunlight_absorbed_by_an_opaque_piece_percent": 33, "daylight_through_a_10_nm_film_percent": 18, "width_of_hyperbolic_range_eV": 0.0, "absorption_of_a_small_sphere_in_water_um2_per_um3": {"400 to 700 nm": 11, "700 to 1350 nm": 4.4}, "mean_interband_ε2_from_800_to_2500_nm": 36}, "ground_state": {"method": "r²SCAN", "program": "dft", "energy_above_hull_meV_per_atom": 15, "magnetic_order": "none"}, "notes_on_the_results": {"notes": ["The free electrons' plasma energy is 7.19 eV (7.7 across c and 6.0 along c). The plasmon is given for light polarised across c, where the crystal conducts best. That polarisation's ε₁ first rises through zero at 3.73 eV, but with an ε₂ of 14 that is too damped to count as a plasmon. The lowest zero that is sharp, or has little loss, is the plasmon at 14.17 eV.", "Up to 8 eV, the mean ε₂ of the transitions between bands has a local peak of 26 at 5.0 eV. For light polarised across c, the ε₂ of the transitions between bands is already over 1 at 0.3 eV, the lowest energy that is looked at, so no onset is given. A clear window, in which it stays under 1 just above the plasmon, is looked for only where the plasmon lies under 5 eV.", "Between 0.5 and 5 eV, a small sphere of it in water absorbs with its most prominent peak at 3.76 eV, where its cross-section for each volume is 27 μm² per μm³ and ε is 0.39 + 13i. The sphere's plasmon needs ε₁ near −3.5 and a small ε₂.", "From 4.82 eV to 4.88 eV, ε₁ is negative for one polarisation and positive for another. But to count as hyperbolic it has to be larger in size than ε₂ in both, and no such range is 0.05 eV wide. Within that stretch it comes nearest at 4.85 eV, where ε is 1.2 + 25i across c and −1.4 + 26i along c."]}, "run_times": {"this_property": ["r²SCAN single point with independent-particle optics (8 atoms, 484 k-points, 81 empty bands): 14 min on 4 vCPUs (AMD EPYC)."]}}